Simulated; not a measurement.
{"material": "amorphous Zr₆₅Ta₂₉Hf₆ oxide", "family": "optical oxide films and glasses", "design": {"base": "Zr", "second": "Ta", "second_percent": 29, "third": "Hf", "third_percent": 6, "fourth": null, "fourth_percent": 0}, "nominal_atomic_percent": {"Hf": 1.91, "O": 68.2, "Ta": 9.22, "Zr": 20.67}, "method": "One cell of this glass, which learned potentials quenched from the melt and DFT then relaxed. One cell's values scatter about the glass's. Springs kept the hot anions from pairing. So fast a quench leaves more disorder than a real glass has, and the composition may really crystallise or unmix. VASP then calculated the cells in r²SCAN+rVV10 at one k-point, without spin. A cell counts as relaxed if no force is over 0.15 eV/Å. A learned potential proposes how the ions follow a strain or a field, and directions in which it slides are pinned. That can leave one cell's modulus a fifth too high. The moduli are Voigt's averages, an upper bound. Neighbours are counted within 1.32 times the cation's usual distance to its three nearest anions, and their means are over the cations. The mean bond length averages each kind of bond's median. The formation energy is from the elements' crystals and molecules, whose runs had their own cutoff and k-meshes, with no correction. The electrons' responses are plain r²SCAN's. The spectrum is of independent electrons on a finer mesh, with the empty bands raised by HSE06's shift. Tauc's line is fitted where α is 30,000 to 200,000 per cm, and no gap is given where it ends well below the cells' lowest transitions. The index is at 633 nm, from ε∞ in a finite field, with that spectrum's dispersion.", "check_against_measurements": {"summary": "Against measurements on dense films and bulk glasses of oxides and oxynitrides, this method's mean error, and its root-mean-square error in a change, were: density 1% low and 5% (45 cases); Young's modulus 18% low and 21% (29 cases); index 1% high and 3% (34 cases); dielectric constant κ 3% low and 37% (76 cases); Tauc gap 13% low and 23% (31 cases, and 1 with no value). Over amorphous materials of all sorts, they were 1% high and 2% for 50 bond lengths, and 1% high and 13% for 53 coordination numbers. No formation energy or thermal conductivity was compared.", "properties": {"density": {"bar": "met", "least_change_taken_as_resolved": "12%"}, "Young's modulus": {"bar": "missed, with an error in a change of 21% (23% among films), against a bar of 11% and 64% for predicting no change", "least_change_taken_as_resolved": "26%"}, "refractive index": {"bar": "missed, with an error in a change of 4.1% among films, against a bar of 3.5% and 19% for predicting no change", "least_change_taken_as_resolved": "7%"}, "dielectric constant κ": {"bar": "missed, with an error in a change of 37% (45% among films), against a bar of 15% and 90% for predicting no change", "least_change_taken_as_resolved": "57%"}, "Tauc gap": {"bar": "missed, with an error in a change of 23%, against a bar of 9% and 39% for predicting no change", "least_change_taken_as_resolved": "26%"}, "mean bond length": {"bar": "missed, with an error in a change of 2.7% among films, against a bar of 2% and 22% for predicting no change", "least_change_taken_as_resolved": "4%"}, "mean coordination number": {"bar": "missed, with an error in a change of 13% (15% among films), against a bar of 10% and 69% for predicting no change", "least_change_taken_as_resolved": "17%"}}}, "known_limit": "In the comparison with measurements, five of nine films with much La or Zr had a calculated κ of 1.6 to 1.8 times the measured one, though two of LaLuO₃ had a third too little. So a rise in κ that comes from adding either may not be real.", "atoms_in_the_cell": {"Hf": 2, "O": 69, "Ta": 10, "Zr": 20}, "density_g_per_cm3": 6.542, "youngs_modulus_gpa": 134.417, "mean_coordination": 6.406, "mean_bond_length_angstrom": 2.086, "formation_energy_ev_per_atom": -3.437, "static_dielectric_constant": 22.326, "refractive_index": 2.158, "tauc_gap_ev": 4.755, "bulk_modulus_gpa": 110.474, "shear_modulus_gpa": 51.81, "electronic_dielectric_constant": 4.487, "hse06_gap_between_levels_at_gamma_ev": 4.43, "failures": [], "structure_from_the_learned_potential": {"cubic_cell_side_angstrom": 10.946, "positions_angstrom": {"Hf": [[5.17, 6.442, 1.851], [2.774, 0.63, 10.578]], "O": [[3.352, 6.522, 8.114], [0.892, 6.769, 4.778], [7.018, 7.155, 1.217], [4.997, 8.563, 1.566], [3.432, 5.092, 2.697], [6.93, 8.182, 3.972], [9.193, 6.212, 10.698], [6.336, 2.594, 4.336], [9.44, 1.549, 9.764], [0.689, 7.3, 7.491], [5.576, 0.088, 4.633], [4.055, 9.974, 10.589], [0.521, 4.713, 2.673], [4.576, 3.99, 6.455], [4.432, 0.937, 6.912], [8.426, 9.414, 1.506], [1.354, 2.221, 0.045], [6.072, 6.448, 8.83], [8.348, 0.839, 5.132], [3.688, 9.019, 5.208], [10.597, 0.423, 3.173], [7.945, 5.349, 6.663], [4.416, 7.275, 3.612], [8.904, 5.4, 2.485], [1.717, 2.066, 2.832], [5.659, 6.203, 6.042], [1.85, 0.082, 8.884], [7.305, 10.802, 9.916], [9.55, 9.131, 4.127], [3.175, 9.161, 7.773], [2.229, 4.294, 8.324], [3.205, 6.54, 5.63], [6.008, 5.226, 3.383], [9.942, 9.392, 9.007], [2.104, 4.375, 5.221], [1.145, 5.167, 0.242], [7.359, 8.211, 9.906], [6.713, 2.404, 10.272], [1.277, 9.185, 4.135], [7.501, 0.213, 7.496], [6.115, 5.006, 0.403], [3.772, 2.817, 4.113], [4.768, 4.189, 9.161], [2.403, 7.892, 2.202], [10.552, 7.331, 1.925], [6.121, 10.816, 2.097], [2.13, 0.526, 4.856], [6.346, 8.569, 7.009], [9.81, 3.665, 0.767], [4.0, 6.811, 0.168], [1.917, 7.885, 10.148], [8.909, 8.267, 6.799], [9.214, 6.687, 4.702], [10.609, 4.163, 9.056], [2.128, 2.059, 6.78], [6.378, 2.588, 7.678], [3.853, 1.886, 1.151], [5.939, 2.905, 1.775], [0.714, 9.816, 6.692], [3.468, 4.22, 0.256], [1.816, 10.214, 0.906], [10.659, 4.893, 6.462], [8.785, 3.675, 4.46], [7.887, 4.701, 9.091], [0.05, 2.74, 4.712], [3.656, 10.66, 2.893], [4.137, 1.829, 9.649], [8.44, 2.075, 2.465], [8.88, 2.59, 7.488]], "Ta": [[5.074, 3.108, 0.014], [9.46, 1.674, 3.948], [10.39, 5.68, 1.135], [2.491, 7.731, 4.108], [1.957, 2.47, 4.849], [9.258, 4.343, 7.68], [7.277, 6.255, 10.331], [7.663, 1.533, 8.921], [10.637, 2.832, 10.357], [3.098, 8.592, 0.537]], "Zr": [[2.82, 5.624, 9.859], [6.483, 1.295, 5.912], [2.65, 10.835, 6.747], [2.176, 3.782, 1.777], [4.328, 4.938, 4.616], [4.408, 7.843, 6.966], [8.042, 9.324, 8.355], [6.766, 9.575, 0.599], [5.174, 9.365, 3.56], [1.57, 10.853, 2.908], [7.447, 7.256, 5.741], [0.879, 9.027, 8.607], [10.335, 4.989, 4.359], [7.461, 3.831, 2.89], [3.799, 2.73, 7.835], [1.733, 5.668, 6.852], [6.102, 4.829, 7.658], [8.752, 7.945, 2.781], [5.037, 1.435, 2.949], [10.627, 8.392, 5.545]]}}, "structure_relaxed_by_dft": {"cubic_cell_side_angstrom": 10.895, "positions_angstrom": {"Hf": [[5.142, 6.387, 1.713], [2.732, 0.706, 10.541]], "O": [[3.297, 6.474, 8.117], [0.865, 6.593, 4.764], [6.994, 7.131, 1.206], [5.007, 8.537, 1.533], [2.906, 5.471, 3.075], [6.918, 8.154, 3.943], [9.243, 6.237, 10.646], [6.176, 2.596, 4.323], [9.429, 1.529, 9.737], [0.65, 7.297, 7.436], [5.458, 0.081, 4.618], [4.111, 10.081, 10.56], [0.451, 4.519, 2.647], [4.52, 3.951, 6.441], [4.401, 0.967, 6.883], [8.446, 9.362, 1.474], [1.418, 2.335, 0.06], [6.069, 6.407, 8.782], [8.214, 0.778, 5.066], [3.686, 8.867, 5.134], [10.551, 0.345, 3.235], [7.878, 5.279, 6.594], [4.492, 7.181, 3.565], [8.865, 5.378, 2.461], [1.607, 1.972, 2.808], [5.632, 6.147, 5.989], [1.84, 0.121, 8.843], [7.253, 10.781, 9.871], [9.512, 9.049, 4.125], [3.17, 9.121, 7.755], [2.187, 4.226, 8.345], [3.177, 6.477, 5.649], [5.832, 5.079, 3.201], [9.865, 9.413, 8.956], [2.094, 4.24, 5.356], [1.26, 5.135, 0.27], [7.353, 8.194, 9.857], [6.728, 2.479, 10.217], [1.302, 8.972, 4.13], [7.422, 0.237, 7.454], [6.268, 4.959, 0.398], [3.582, 3.028, 3.746], [4.643, 4.239, 9.223], [2.482, 8.004, 2.131], [10.595, 7.242, 1.993], [6.131, 10.786, 2.103], [2.216, 0.493, 4.787], [6.299, 8.522, 6.971], [9.72, 3.691, 0.701], [4.082, 6.931, 10.882], [1.882, 7.956, 10.108], [8.87, 8.221, 6.764], [9.149, 6.627, 4.674], [10.568, 4.171, 8.988], [2.062, 1.974, 6.75], [6.354, 2.625, 7.659], [3.779, 1.978, 1.142], [5.98, 2.781, 1.734], [0.716, 9.79, 6.643], [3.8, 4.523, 0.745], [1.784, 10.245, 0.849], [10.594, 4.865, 6.417], [8.692, 3.607, 4.419], [7.894, 4.701, 9.028], [0.001, 2.663, 4.766], [3.64, 10.606, 2.789], [4.143, 1.881, 9.618], [8.413, 2.039, 2.412], [8.864, 2.521, 7.436]], "Ta": [[5.076, 3.118, 0.043], [9.373, 1.607, 3.93], [10.431, 5.62, 1.125], [2.496, 7.444, 3.974], [1.876, 2.416, 4.803], [9.213, 4.289, 7.612], [7.334, 6.249, 10.264], [7.651, 1.542, 8.898], [10.62, 2.843, 10.29], [3.149, 8.651, 0.461]], "Zr": [[2.956, 5.512, 9.857], [6.375, 1.291, 5.901], [2.618, 10.76, 6.697], [2.278, 3.724, 1.964], [4.294, 4.94, 4.602], [4.361, 7.798, 6.926], [7.976, 9.3, 8.273], [6.759, 9.554, 0.6], [5.124, 9.27, 3.549], [1.553, 10.64, 2.907], [7.419, 7.223, 5.703], [0.849, 9.024, 8.597], [10.248, 4.939, 4.318], [7.435, 3.803, 2.808], [3.697, 2.721, 7.8], [1.688, 5.624, 6.87], [6.075, 4.8, 7.616], [8.736, 7.891, 2.755], [5.005, 1.385, 2.917], [10.636, 8.305, 5.524]]}}, "run_times": ["melt and quench on the learned potential PET-MAD-S 1.6 (with VASP's single points, to correct its pressure), 6 runs (97 to 104 atoms): 7,849 to 9,278 s each on 4 vCPUs (AMD EPYC).", "r²SCAN+rVV10 relaxation in VASP, 6 runs (97 to 104 atoms): 312 to 1,678 s each on 16 vCPUs (AMD EPYC, Intel Xeon).", "r²SCAN response to a field in VASP, 4 runs (97 to 104 atoms): 1,474 to 3,761 s each on 16 vCPUs (AMD EPYC, Intel Xeon).", "r²SCAN+rVV10 force constants in VASP, 4 runs (97 to 104 atoms): 663 to 770 s each on 16 vCPUs (AMD EPYC, Intel Xeon).", "r²SCAN+rVV10 elastic constants in VASP, 6 runs (97 to 104 atoms): 967 to 1,354 s each on 16 vCPUs (AMD EPYC).", "HSE06 levels in VASP, 4 runs (97 to 104 atoms): 345 to 546 s each on 16 vCPUs (AMD EPYC, Intel Xeon).", "r²SCAN optical spectrum in VASP, 4 runs (97 to 104 atoms): 889 to 1,229 s each on 16 vCPUs (AMD EPYC)."]}